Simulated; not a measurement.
{"formula": "Na8HfSb4", "space_group": "Fd-3m", "property": "lattice thermal conductivity", "of": {"temperature_K": 600}, "method": {"name": "the phonons' Boltzmann equation with three-phonon, four-phonon and isotope scattering, and wave-like tunnelling between branches, on forces from r²SCAN+rVV10", "program": "The DFT code, phono3py 4.13 and FourPhonon 1.3, with our own scripts for the force constants", "known_error": "In our tests near 300 K, some in PBEsol, crystals that were too anharmonic for this method or had imaginary modes came out at 0.3 to 4 times the measured value."}, "notes": ["The crystal is taken as perfectly ordered, and any mixing of its elements on one kind of site, as in a solid solution, would usually lower the conductivity, and greatly if their masses differ widely.", "An element's sites are numbered in the order in which the structure lists them.", "Wavevectors q are in the reciprocal axes of the conventional cell.", "The values leave out spin–orbit coupling.", "The remaining notes are on the crystal's structure and ground state.", "The gap in r²SCAN+rVV10 is typically 20 to 30% too narrow, by our tests.", "With spin–orbit coupling a gap in r²SCAN+rVV10 is usually too narrow, so it needn't be nearer the real one than the gap without."], "caution": "Some of these results are doubtful; see the notes after them.", "values": {"conductivity_W_per_m_K": null}, "structure": {"origin_choice": 2, "cell": {"a": 14.67}, "sites": [["Na", "16c", 0, 0, 0], ["Na", "48f", 0.4012, 0.125, 0.125], ["Hf", "8a", 0.125, 0.125, 0.125], ["Sb", "32e", 0.2345, 0.2345, 0.2345]], "relaxed_in": "r²SCAN+rVV10", "starting_structure": "a guess, made by putting other elements into another crystal's structure, and relaxing or resizing it with learned potentials"}, "ground_state": {"method": "r²SCAN+rVV10", "program": "dft", "energy_above_hull_meV_per_atom": 0, "magnetic_order": "none"}, "notes_on_the_results": {"notes": ["The conductivity isn't settled, since in displacements as large as thermal motion's at 600 K the cubic forces are 32.1% of the harmonic ones, and we trust force constants of the lattice at rest only up to 30%. Its phonons' widths are on average 7.3% of their frequencies. The fitted force constants give no imaginary phonon.", "The solution itself came to 0.54 W/(m K), as a mean over directions. That and the figures below may be far off, and count as no values. In our tests, crystals that were too anharmonic mostly came out at 0.4 to 0.9 times their measured conductivities, but CuI at 4 times. The force constants were fitted to the forces in 30 randomly displaced supercells, with Born charges found by perturbation theory with r²SCAN.", "The heat capacity is 1.35 MJ/(m³ K). In displacements as large as classical thermal motion's, the cubic forces are 32% of the harmonic ones. The strongest bonds set that figure, which says little of a loosely held atom. Over all the modes, most of which carry little heat, the phonons' widths are on average 7.3% of their frequencies, and would be 4.3% without four-phonon scattering. Four-phonon collisions make 13% of the scattering of those that carry the heat.", "Half of the heat is carried by phonons below 21 cm⁻¹, and nine tenths below 69, in a spectrum that reaches 216. Half is carried by free paths of over 15 nm, in modes that hold 0.54% of the heat capacity. Half is carried by phonons that are faster than 1.7 km/s, and half by those that live longer than 6.8 ps. These medians follow whichever modes still carry the heat, so more scattering can raise them.", "By frequency, in steps of 10 cm⁻¹ from zero, the shares of the heat are 11, 38, 17, 13, 6, 3, 3, 3, 1 and 1%, with 5% above 100. By branch, counted from the lowest at each wavevector, the first 6 carry 25, 26, 33, 1, 1 and 1%, and the other 72 together 13%.", "These are the 8 modes with the largest shares of the heat on this mesh of 343 wavevectors, each with its number of equivalent wavevectors, its frequency, speed and lifetime, and their joint share: branch 3 at q = (1/7, 1/7, 1/7), ×8, 19 cm⁻¹, 3.3 km/s, 13 ps, 8.9%; branch 3 at q = (2/7, 0, 0), ×6, 19 cm⁻¹, 2.9 km/s, 21 ps, 7.8%; branch 3 at q = (3/7, 1/7, 1/7), ×24, 33 cm⁻¹, 2.7 km/s, 5.8 ps, 5.5%; branch 2 at q = (1/7, 1/7, 1/7), ×8, 9 cm⁻¹, 1.6 km/s, 36 ps, 5.4%; branch 1 at q = (1/7, 1/7, 1/7), ×8, 9 cm⁻¹, 1.6 km/s, 36 ps, 5.4%; branch 1 at q = (3/7, 1/7, 1/7), ×24, 19 cm⁻¹, 1.9 km/s, 9.5 ps, 4.6%; branch 3 at q = (2/7, 2/7, 0), ×12, 29 cm⁻¹, 2.7 km/s, 6.8 ps, 3.5%; branch 2 at q = (3/7, 1/7, 1/7), ×24, 19 cm⁻¹, 1.7 km/s, 8.4 ps, 3.1%. The modes nearest Γ also stand for the longer waves that the mesh misses, so their shares, and those of the lowest frequencies, depend on the mesh.", "It would be 12% higher without four-phonon scattering, the same with one isotope of each element, and the same by relaxation times. Tunnelling between modes gives 34% of it, or 0.18 W/(m K), which is left out of the shares of the heat above. Our own correction for the longest sound waves, which phono3py's mesh samples poorly, gives 11% of the conductivity. In grains of 100 nm, whose walls scatter every phonon, it is 0.47 W/(m K), or 87% as much. That includes 0.18 W/(m K) of tunnelling, which was calculated again with the walls' scattering added to the modes' widths. Of the heat in those grains, tunnelling aside, half is carried below 26 cm⁻¹ and nine tenths below 74, and the lowest three branches carry 81%. Tunnelling isn't calculated again for the mean values without four-phonon scattering and with one isotope of each element, but is held at 0.18 W/(m K).", "By the fitted force constants, the lowest optical mode at Γ is 54 cm⁻¹, with 87% of its kinetic energy on Sb and 13% on Na (13% on Na2); and the lowest mode of the waves that double the cell, at L, is 24 cm⁻¹, moving the atoms mostly across the wavevector, with 58% of its kinetic energy on Sb, 25% on Hf and 17% on Na (12% on Na2). Under 40 cm⁻¹ the fit can be off by tens of cm⁻¹, and can hide a weak instability. A mode can be low because its atoms are heavy, so these shares needn't show which atom is held most loosely.", "At 600 K its phonons are strongly damped. Heat then also shifts their frequencies, which is left out, and can change the value by a third or more.", "A separate calculation of its harmonic spectrum, by frozen waves, found no imaginary mode at its own wavevectors.", "The remaining notes are on the crystal's structure and ground state.", "The ground state's band edges weren't searched for again with spin–orbit coupling, so its gap with that may be too wide."]}, "run_times": {"this_property": ["Drawing of randomly displaced supercells: 1 s on 4 vCPUs (AMD EPYC).", "r²SCAN+rVV10 single point, 34 runs: from 14 s (104 atoms, 2 k-points) to 1.9 min (130 atoms, 2×2×2 k-mesh) on 16 vCPUs, summing to 26 min.", "r²SCAN DFPT permittivity and Born charges with their ground state (26 atoms, 3×3×3 k-mesh, further k-points of its own for the field's response): 24 s on 16 vCPUs (AMD EPYC).", "phono3py and FourPhonon, phonon Boltzmann transport with three-phonon scattering and randomly sampled four-phonon processes, after a fit of force constants to given forces (26 atoms, 343 three-phonon q-points): 2.3 min on 16 vCPUs (AMD EPYC).", "Together these used 7.6 vCPU-hours."]}}